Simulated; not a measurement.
{"formula": "SrCaYBiO6", "space_group": "P-4n2", "property": "electric field gradients and quadrupole couplings", "method": {"name": "r²SCAN", "program": "dft", "known_error": "In our tests on 74 crystals, 83 quadrupole couplings of various elements lay typically 10% from the measured ones, and within 25% four times in five, though small ones can be far off."}, "notes": ["The gradients are for atoms at rest. Vzz is the tensor's principal value of largest size. A coupling is the size of eQVzz/h, for the isotope's tabulated quadrupole moment Q (Stone, IAEA, INDC(NDS)-0833, 2021, and for Bi arXiv:2503.19488). A site's number counts its element's sites in the structure's order. The gradients are calculated with harder PAW data than usual, which can change the gradients at elements other than Bi by about a tenth.", "Spin–orbit coupling is left out, which can move the gradients at and beside Bi. In our tests it moved some heavy elements' by next to nothing, and Bi's in Bi₂Se₃ by over half.", "The remaining notes are on the crystal's structure and ground state.", "The gap in r²SCAN is typically 20 to 30% too narrow, by our tests."], "caution": "Some of these results are doubtful; see the notes after them.", "structure": {"cell": {"a": 5.843, "c": 8.511}, "sites": [["Sr", "2c", 0, 0.5, 0.25], ["Ca", "2d", 0, 0.5, 0.75], ["Y", "2a", 0, 0, 0], ["Bi", "2b", 0, 0, 0.5], ["O", "4e", 0, 0, 0.256], ["O", "8i", 0.1659, 0.3162, 0.5116]], "relaxed_in": "r²SCAN", "starting_structure": "a calculated one from the Materials Project"}, "values": {"sites": {"Sr": {"Vzz_1e21_V_per_m2": 9.07, "asymmetry": 0.87, "isotope": "87Sr", "quadrupole_coupling_size_MHz": 66.9, "highest_NQR_line_MHz": 10.4}, "Ca": {"Vzz_1e21_V_per_m2": 5.9, "asymmetry": 0.62, "isotope": "43Ca", "quadrupole_coupling_size_MHz": 5.82, "highest_NQR_line_MHz": 1.2}, "Y": {"Vzz_1e21_V_per_m2": -1.31, "asymmetry": 0.0}, "Bi": {"Vzz_1e21_V_per_m2": 0.37, "asymmetry": 0.0, "Vzz_axis": "along c (towards a neighbouring O)", "isotope": "209Bi", "quadrupole_coupling_size_MHz": 3.78, "highest_NQR_line_MHz": 0.631}, "O1": {"Vzz_1e21_V_per_m2": 5.99, "asymmetry": 0.35, "isotope": "17O", "quadrupole_coupling_size_MHz": 3.7, "highest_NQR_line_MHz": 1.09}, "O2": {"Vzz_1e21_V_per_m2": 8.25, "asymmetry": 0.29, "isotope": "17O", "quadrupole_coupling_size_MHz": 5.11, "highest_NQR_line_MHz": 1.51}}}, "ground_state": {"method": "r²SCAN", "program": "dft", "energy_above_hull_meV_per_atom": 70, "magnetic_order": "none"}, "notes_on_the_results": {"notes": ["By Löwdin's projections, Bi's p orbital along the axis of Vzz holds 0.57 electrons, and the two across it 0.58 each on average. These counts move charge from anions to cations, so they compare only between sites with like neighbours, and to about 0.03 electron. In our tests an imbalance of under 0.2 electron followed the gradient poorly.", "Where the asymmetry is near 1, Vzz's sign and axis say little.", "The remaining notes are on the crystal's structure and ground state.", "Another structure of this formula, one from the Materials Project in space group P-1, lies 67 meV per atom below the crystal."]}, "run_times": {"this_property": ["r²SCAN single point with electric field gradients (20 atoms, 150 k-points, 800 eV cutoff): 75 s on 4 vCPUs (Intel Xeon).", "r²SCAN single point (20 atoms, 150 k-points): 48 s on 4 vCPUs (Intel Xeon).", "Together these used 8.2 vCPU-minutes."]}}